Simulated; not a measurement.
{"formula": "Zn2CoTa2O8", "space_group": "C2/c", "property": "refractive index and optical absorption", "method": {"name": "r²SCAN+U by independent particles, moved to HSE06's gap, without excitons, local fields, phonons or spin–orbit coupling", "program": "dft", "known_error": "We have no test on magnets, and in our tests on 54 other crystals with direct gaps over 1.2 eV, it missed the refractive index measured below the gap by 3% on average."}, "notes": ["In a magnet one shift for all transitions is crude, and those within an ion's own shell, which colour many such crystals, are missing.", "The onsets share the error of HSE06's gap. In our tests on 44 magnetic insulators of 3d metals, HSE06 missed the measured gap, mostly an edge of absorption, by 0.7 eV on average, and was usually too wide.", "The remaining notes are on the crystal's structure and ground state.", "In our tests on oxides, the gap in r²SCAN with a U missed measured ones by 0.5 eV on average, and was about as often too wide as too narrow.", "r²SCAN+U can choose the wrong magnetic order, or give one to a crystal that really has none."], "caution": "The crystal's structure or ground state is in some doubt; see the notes after the results.", "structure": {"cell": {"a": 19.023, "b": 5.884, "c": 5.216, "beta": 90.1}, "sites": [["Zn", "8f", 0.2197, 0.1536, 0.2643], ["Co", "4e", 0, 0.1431, 0.25], ["Ta", "8f", 0.1145, 0.3401, 0.7622], ["O", "8f", 0.0583, 0.1244, 0.9111], ["O", "8f", 0.0691, 0.3862, 0.4259], ["O", "8f", 0.1793, 0.398, 0.0611], ["O", "8f", 0.1929, 0.1459, 0.6339]], "relaxed_in": "r²SCAN+U (U = 2.3 eV on Co)", "starting_structure": "a calculated one from the Materials Project"}, "values": {"refractive_index_at_long_wavelengths": 2.09, "electronic_permittivity": 4.36, "refractive_index_at_589_nm": 2.14, "refractive_index_at_589_nm_by_polarisation": {"at 25° from a": 2.12, "along b": 2.13, "at 25° from c": 2.15}, "birefringence_at_long_wavelengths": 0.034, "birefringence_at_589_nm": 0.035, "abbe_number": 32, "onset_of_direct_absorption_at_1_per_μm_eV": 4.47, "onset_above_band_gap_eV": 0.28, "onset_of_direct_absorption_at_10_per_μm_eV": 5.31, "direct_absorption_at_589_nm_per_μm": 0, "efficiency_of_an_ideal_solar_cell_0.5_μm_thick_by_direct_absorption_percent": 0.0}, "ground_state": {"method": "r²SCAN+U", "program": "dft", "energy_above_hull_meV_per_atom": 12, "magnetic_order": "ferromagnetic", "kind_of_order_is_decided_in_this_method": false}, "notes_on_the_results": {"notes": ["Every transition is moved up by 0.89 eV, which makes the least direct gap 4.38 eV, as in HSE06. The band gap in HSE06 is 4.19 eV, and without phonons nothing is absorbed between the two.", "The transition across r²SCAN+U's least direct gap, at Γ, is forbidden or nearly so: its Kane energy 2|p|²/m is under 0.01 eV. The first transition at that point whose mean Kane energy is 1 eV or more lies 1.30 eV higher.", "Some polarisation reaches 1 per μm at 4.42 eV, and at 4.70 eV all of them do, a spread of 0.28 eV. The first polarisation lies along b and the last nearly perpendicular to the bc plane, 90° apart. In between, the strongest absorption falls back to 1.5 per μm, at 4.54 eV.", "Up to 11 eV, the mean ε₂, smoothed by 0.1 eV, has a peak of 5.9 at 6.7 eV.", "The remaining notes are on the crystal's structure and ground state.", "The magnetic order is undecided, since the lowest states are too close to rank with confidence.", "The gap depends on the order: in r²SCAN+U and on the same k-points, another state, with opposed spins and no net moment, has a gap that is 0.10 eV wider."]}, "run_times": {"this_property": ["HSE06 single point with band energies (26 atoms, 25 k-points, bands at 7 k-points, spin-polarised): 76 s on 16 vCPUs (AMD EPYC).", "r²SCAN+U single point with independent-particle optics (26 atoms, 160 k-points, 216 bands, k·p interpolation between the k-points, spin-polarised): 2.2 min on 16 vCPUs (AMD EPYC).", "r²SCAN+U single point with independent-particle optics (26 atoms, 160 k-points, 1 k-point for the optics, 69 empty bands, spin-polarised): 88 s on 16 vCPUs (AMD EPYC).", "Together these used 80 vCPU-minutes."]}}